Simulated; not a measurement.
{"formula": "CaMg5Sn2", "space_group": "Immm", "property": "orbital make-up of the electronic states", "method": {"name": "r²SCAN, with Löwdin's projections of the states", "program": "our DFT code", "known_error": "In our tests on 61 crystals, our DFT code and VASP agreed within 0.05 eV on a centre and 1 point on a share nine times in ten, but another choice of orbitals often changes a share by 10 to 60% of itself, and typically moves a centre by 0.1 eV, or by 0.3 for an early metal's d and 0.7 for a metal's p."}, "notes": ["Our DFT code projects the states on free atoms' orbitals, made orthogonal by Löwdin's method, and our own script averages over energy, so counts and shares are approximate.", "A shell's centre is the mean energy of the middle 80% of its filled states, over all its element's atoms, and its marks are the means around their 10% and 90% points. Its count includes its share of the bonds, so a formally empty shell has one too.", "Energies are from the Fermi level, and states are counted down to −17 eV. A shell may have gaps between its marks, so its centre is a mean and needn't be a level. Weight in a distant band can pull a mark far out, and the centre too.", "Densities of states are of both spins, and are converged to about 5%, except beside narrow peaks and in dips. Those at the Fermi level are averaged over about 0.1 eV, so beside a steep edge they take in its tail.", "The empty d shell of Ca is projected on for the shares, and not for the counts.", "The d shell of Ca is wide enough to take in part of the neighbours' states, so its weight at the Fermi level can be too high.", "These states are calculated without spin–orbit coupling, which would split Sn 5p."], "caution": "Some of these results are doubtful; see the notes after them.", "values": {"filled_shells": {"Sn 5s": {"electrons_per_atom": 1.8, "centre_eV": -7.7, "lower_mark_eV": -8.8, "upper_mark_eV": -3.6}, "Sn 5p": {"electrons_per_atom": 4.5, "centre_eV": -2.49, "lower_mark_eV": -4.5, "upper_mark_eV": -0.8}}, "states_at_the_fermi_level_per_eV_per_atom": 0.33, "mean_states_per_eV_per_atom_in_ranges_from_the_fermi_level": {"−1.5 to 0 eV": 0.37, "−0.3 to 0 eV": 0.31, "0 to 0.3 eV": 0.25, "0 to 1.5 eV": 0.4}, "shares_at_the_fermi_level_percent": {"Sn 5p": 27, "Ca 3d": 12, "Sn 5s": 3, "the rest": 57}, "states_at_the_fermi_level_per_eV_per_atom_of_its_element": {"Ca 3d": 0.33, "Sn 5s": 0.038, "Sn 5p": 0.36}}, "structure": {"cell": {"a": 4.454, "b": 8.533, "c": 10.792}, "sites": [["Ca", "2a", 0, 0, 0], ["Mg", "2d", 0.5, 0, 0.5], ["Mg", "8l", 0, 0.1808, 0.3546], ["Sn", "4j", 0.5, 0, 0.23]], "relaxed_in": "r²SCAN", "starting_structure": "a calculated one from the Alexandria database"}, "ground_state": {"method": "r²SCAN", "program": "our DFT code", "energy_above_hull_meV_per_atom": 84, "magnetic_order": "none"}, "notes_on_the_results": {"notes": ["Within 1.5 eV of the Fermi level the density of states, per eV and atom and averaged over about 0.1 eV, is highest (0.62) at +1.40 eV. Within 1.5 eV of the Fermi level it is lowest (0.17) at +0.30 eV.", "The rest of the states lies in shells that aren't named, such as most elements' outer s, or in no orbital, as between the atoms. At the Fermi level it is so large that the named shells are a poor description. Most metals' empty p shells aren't projected on, so their neighbours' counts and shares take in part of that weight."]}, "run_times": {"this_property": ["Our DFT code, r²SCAN single point with density of states, 2 runs (8 atoms, 9×9×9 k-mesh, 17×17×17 k-mesh for the density of states): 44 to 51 s each on 16 vCPUs (AMD EPYC).", "Of these, the runs added for the analysis of the shells (methods run: r²SCAN) used 12 vCPU-minutes.", "Of these, the runs added for the analysis of the Fermi level (methods run: r²SCAN) used 14 vCPU-minutes.", "A calculation may also rest on runs that weren't added for it."]}}